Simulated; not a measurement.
{"formula": "MgPd3Au2", "space_group": "P-62m", "property": "Bader charges", "method": {"name": "r²SCAN, with Bader's analysis of the density", "program": "our DFT code", "known_error": "In our tests on over 100 crystals, our DFT code's and VASP's mean charges of an element differed by 0.01 e in the median, and by about 0.3 e at most, in perchlorates, where our DFT code's match a calculation with all the electrons."}, "notes": ["A Bader charge is not an oxidation state: in a salt it's usually smaller, and in an alloy it also counts how the atoms share the space.", "Our own script averages the atoms' charges, and gives any maximum of the density on a bond between two like atoms of a non-metal or metalloid to those atoms.", "Electrons between the atoms, as in an electride, count as an atom's unless the density has a maximum there.", "The values leave out spin–orbit coupling."], "structure": {"cell": {"a": 4.918, "c": 4.581}, "sites": [["Mg", "1a", 0, 0, 0], ["Pd", "3g", 0.3367, 0, 0.5], ["Au", "2c", "1/3", "2/3", 0]], "relaxed_in": "r²SCAN", "starting_structure": "a calculated one, made by putting other elements into a structure from the Materials Project or the Crystallography Open Database and relaxing it with the learned potential PET-OMat"}, "values": {"mean_charges_e": {"Mg": 1.64, "Pd": -0.24, "Au": -0.47}, "mean_basin_volumes_Å3": {"Mg": 5.5, "Pd": 17.1, "Au": 19.6}}, "ground_state": {"method": "r²SCAN", "program": "our DFT code", "energy_above_hull_meV_per_atom": 53, "magnetic_order": "none"}, "notes_on_the_results": {"notes": ["The remaining notes are on the crystal's structure and ground state.", "The crystal lies 53 meV per atom above another structure of this formula, one built by analogy with a form of Pd₃Au₂Cd, in space group Cmmm."]}, "run_times": {"this_property": ["Our DFT code, r²SCAN single point with Bader charges (6 atoms, 1,100 k-points): 18 s on 4 vCPUs (AMD EPYC)."]}}